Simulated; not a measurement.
{"series": "A free film of a compound in the phase monoclinic (P2₁/c) with (101) faces, 12 layers of cations thick, at its crystal's own lattice, bare", "what_changes": "the compound", "about": "These values are gathered from the members' own records, and the series may have further members that aren't given here. A pair of members is compared in the methods that have both. The methods disagree on it if two put it in opposite orders, each by more than any stated margin, and it's otherwise too close to tell if one is within that margin. Signs are counted likewise. A percentage is null where the mean size is within the margin. Agreement between methods doesn't show that they're right.", "quantities": [{"quantity": "the mean surface energy of its two faces, in J/m²", "methods_and_checks": ["Single points, in VASP unless another code is named, on r²SCAN+rVV10 structures that the learned potential PET-MAD searched, at 0 K with static nuclei. One-shot HSE06 is HSE06's energy and levels on r²SCAN+rVV10's orbitals, without self-consistency. r²SCAN+rVV10's bare surface energies, as means over Wulff shapes, against 17 measured on oxides, nearly all by calorimetry on powders: 28% off on average (our mark is 25%), and 7 are too large in size; the changes between them are 79% off (mark 50%), and 37 of 49 go the right way. This missed our marks. The measurements disagree too: monoclinic ZrO2 has 3.45 J/m² by its heat of solution (Radha et al., 2009), and 1.93 by that of adsorbing water (Drazin and Castro, 2015). r²SCAN+rVV10's shifts of the outer atoms, against 18 from diffraction on TiO2, Al2O3, MgO and ZnO: 64% off on average (our mark is 40%), and 12 are too large in size; 16 of 18 have the right sign. This missed our marks. A search with twice the effort, from another seed, found a lower form, by over 0.02 J/m², in 0 of 40 bare films that keep their phase. The largest gain was 0.00 J/m², or 0% of their mean surface energy. The records give the forms so found, but a film with no such start may have missed as much."], "members": [{"member": "HfO2", "r²SCAN+rVV10": 2.129, "r²SCAN": 1.873, "PBEsol": 1.765, "LDA": 2.011, "one-shot HSE06": 1.709}, {"member": "ZrO2", "r²SCAN+rVV10": 1.937, "r²SCAN": 1.702, "PBEsol": 1.612, "LDA": 1.855, "one-shot HSE06": 1.575}, {"member": "Hf0.5Zr0.5O2", "r²SCAN+rVV10": 2.014, "r²SCAN": 1.771, "PBEsol": 1.677, "LDA": 1.915, "one-shot HSE06": 1.631}], "agreement": {"margin": 0.02, "all methods": {"on_each_member's_sign": {"agree": 3, "disagree": 0}, "on_each_pair's_order": {"agree": 3, "disagree": 0}}, "r²SCAN against r²SCAN+rVV10": {"on_each_member's_sign": {"agree": 3, "disagree": 0}, "on_each_pair's_order": {"agree": 3, "disagree": 0}, "mean_difference": -0.245, "mean_absolute_difference_as_percent_of_the_mean_size": 12.1, "mean_absolute_difference_in_changes_between_members_as_percent_of_their_mean_size": 10.9}, "PBEsol against r²SCAN+rVV10": {"on_each_member's_sign": {"agree": 3, "disagree": 0}, "on_each_pair's_order": {"agree": 3, "disagree": 0}, "mean_difference": -0.342, "mean_absolute_difference_as_percent_of_the_mean_size": 16.9, "mean_absolute_difference_in_changes_between_members_as_percent_of_their_mean_size": 20.3}, "LDA against r²SCAN+rVV10": {"on_each_member's_sign": {"agree": 3, "disagree": 0}, "on_each_pair's_order": {"agree": 3, "disagree": 0}, "mean_difference": -0.0997, "mean_absolute_difference_as_percent_of_the_mean_size": 4.9, "mean_absolute_difference_in_changes_between_members_as_percent_of_their_mean_size": 18.7}, "one-shot HSE06 against r²SCAN+rVV10": {"on_each_member's_sign": {"agree": 3, "disagree": 0}, "on_each_pair's_order": {"agree": 3, "disagree": 0}, "mean_difference": -0.388, "mean_absolute_difference_as_percent_of_the_mean_size": 19.2, "mean_absolute_difference_in_changes_between_members_as_percent_of_their_mean_size": 30.2}}}, {"quantity": "the film's energy over the compound's usual crystal, in meV per cation", "methods_and_checks": ["Single points, in VASP unless another code is named, on r²SCAN+rVV10 structures that the learned potential PET-MAD searched, at 0 K with static nuclei. One-shot HSE06 is HSE06's energy and levels on r²SCAN+rVV10's orbitals, without self-consistency. r²SCAN+rVV10's bare surface energies, as means over Wulff shapes, against 17 measured on oxides, nearly all by calorimetry on powders: 28% off on average (our mark is 25%), and 7 are too large in size; the changes between them are 79% off (mark 50%), and 37 of 49 go the right way. This missed our marks. The measurements disagree too: monoclinic ZrO2 has 3.45 J/m² by its heat of solution (Radha et al., 2009), and 1.93 by that of adsorbing water (Drazin and Castro, 2015). r²SCAN+rVV10's shifts of the outer atoms, against 18 from diffraction on TiO2, Al2O3, MgO and ZnO: 64% off on average (our mark is 40%), and 12 are too large in size; 16 of 18 have the right sign. This missed our marks. A search with twice the effort, from another seed, found a lower form, by over 0.02 J/m², in 0 of 40 bare films that keep their phase. The largest gain was 0.00 J/m², or 0% of their mean surface energy. The records give the forms so found, but a film with no such start may have missed as much."], "members": [{"member": "HfO2", "r²SCAN+rVV10": 452.2, "r²SCAN": 397.8, "PBEsol": 374.9, "LDA": 427.1, "one-shot HSE06": 362.8}, {"member": "ZrO2", "r²SCAN+rVV10": 418.2, "r²SCAN": 367.5, "PBEsol": 348.1, "LDA": 400.6, "one-shot HSE06": 340.1}, {"member": "Hf0.5Zr0.5O2", "r²SCAN+rVV10": 431.2, "r²SCAN": 379.2, "PBEsol": 359.0, "LDA": 410.0, "one-shot HSE06": 349.3}], "agreement": {"margin": 3.0, "all methods": {"on_each_member's_sign": {"agree": 3, "disagree": 0}, "on_each_pair's_order": {"agree": 3, "disagree": 0}}, "r²SCAN against r²SCAN+rVV10": {"on_each_member's_sign": {"agree": 3, "disagree": 0}, "on_each_pair's_order": {"agree": 3, "disagree": 0}, "mean_difference": -52.4, "mean_absolute_difference_as_percent_of_the_mean_size": 12.1, "mean_absolute_difference_in_changes_between_members_as_percent_of_their_mean_size": 10.9}, "PBEsol against r²SCAN+rVV10": {"on_each_member's_sign": {"agree": 3, "disagree": 0}, "on_each_pair's_order": {"agree": 3, "disagree": 0}, "mean_difference": -73.2, "mean_absolute_difference_as_percent_of_the_mean_size": 16.9, "mean_absolute_difference_in_changes_between_members_as_percent_of_their_mean_size": 21.2}, "LDA against r²SCAN+rVV10": {"on_each_member's_sign": {"agree": 3, "disagree": 0}, "on_each_pair's_order": {"agree": 3, "disagree": 0}, "mean_difference": -21.3, "mean_absolute_difference_as_percent_of_the_mean_size": 4.9, "mean_absolute_difference_in_changes_between_members_as_percent_of_their_mean_size": 22.1}, "one-shot HSE06 against r²SCAN+rVV10": {"on_each_member's_sign": {"agree": 3, "disagree": 0}, "on_each_pair's_order": {"agree": 3, "disagree": 0}, "mean_difference": -83.1, "mean_absolute_difference_as_percent_of_the_mean_size": 19.2, "mean_absolute_difference_in_changes_between_members_as_percent_of_their_mean_size": 33.2}}}, {"quantity": "the film's gap, in eV", "methods_and_checks": ["Single points, in VASP unless another code is named, on r²SCAN+rVV10 structures that the learned potential PET-MAD searched, at 0 K with static nuclei. One-shot HSE06 is HSE06's energy and levels on r²SCAN+rVV10's orbitals, without self-consistency. The crystals' ionisation energies in HSE06, one-shot or self-consistent, against 9 from photoemission on oxides and GaN: 7% off on average (our mark is 10%), and 3 are too large in size; the changes between them are 71% off (mark 50%), and 24 of 27 go the right way. This missed our marks. A search with twice the effort, from another seed, found a lower form, by over 0.02 J/m², in 0 of 40 bare films that keep their phase. The largest gain was 0.00 J/m², or 0% of their mean surface energy. The records give the forms so found, but a film with no such start may have missed as much. One-shot gaps are wider than self-consistent ones by 10% in TiO2, 32% in CeO2, and within 5% of them in our other compounds that had both."], "members": [{"member": "HfO2", "r²SCAN+rVV10": 4.55, "one-shot HSE06": 5.52}, {"member": "ZrO2", "r²SCAN+rVV10": 4.27, "one-shot HSE06": 5.44}, {"member": "Hf0.5Zr0.5O2", "r²SCAN+rVV10": 4.38, "one-shot HSE06": 5.57}], "agreement": {"margin": 0.05, "one-shot HSE06 against r²SCAN+rVV10": {"on_each_member's_sign": {"agree": 3, "disagree": 0}, "on_each_pair's_order": {"agree": 2, "disagree": 0, "too_close_to_tell": 1}, "mean_difference": 1.11, "mean_absolute_difference_as_percent_of_the_mean_size": 25.2, "mean_absolute_difference_in_changes_between_members_as_percent_of_their_mean_size": 78.6}}}, {"quantity": "the crystal's ionisation energy through the film's faces, as their mean, in eV", "methods_and_checks": ["Single points, in VASP unless another code is named, on r²SCAN+rVV10 structures that the learned potential PET-MAD searched, at 0 K with static nuclei. One-shot HSE06 is HSE06's energy and levels on r²SCAN+rVV10's orbitals, without self-consistency. The crystals' ionisation energies in HSE06, one-shot or self-consistent, against 9 from photoemission on oxides and GaN: 7% off on average (our mark is 10%), and 3 are too large in size; the changes between them are 71% off (mark 50%), and 24 of 27 go the right way. This missed our marks. A search with twice the effort, from another seed, found a lower form, by over 0.02 J/m², in 0 of 40 bare films that keep their phase. The largest gain was 0.00 J/m², or 0% of their mean surface energy. The records give the forms so found, but a film with no such start may have missed as much. One-shot gaps are wider than self-consistent ones by 10% in TiO2, 32% in CeO2, and within 5% of them in our other compounds that had both."], "members": [{"member": "HfO2", "r²SCAN+rVV10": 6.27, "one-shot HSE06": 7.01}, {"member": "ZrO2", "r²SCAN+rVV10": 6.16, "one-shot HSE06": 6.9}, {"member": "Hf0.5Zr0.5O2", "r²SCAN+rVV10": 6.19, "one-shot HSE06": 6.93}], "agreement": {"margin": 0.05, "one-shot HSE06 against r²SCAN+rVV10": {"on_each_member's_sign": {"agree": 3, "disagree": 0}, "on_each_pair's_order": {"agree": 2, "disagree": 0, "too_close_to_tell": 1}, "mean_difference": 0.74, "mean_absolute_difference_as_percent_of_the_mean_size": 11.9, "mean_absolute_difference_in_changes_between_members_as_percent_of_their_mean_size": 0.0}}}, {"quantity": "the mean surface stress, in N/m", "methods_and_checks": ["Single points, in VASP unless another code is named, on r²SCAN+rVV10 structures that the learned potential PET-MAD searched, at 0 K with static nuclei. One-shot HSE06 is HSE06's energy and levels on r²SCAN+rVV10's orbitals, without self-consistency. It hasn't been checked against measurements. A search with twice the effort, from another seed, found a lower form, by over 0.02 J/m², in 0 of 40 bare films that keep their phase. The largest gain was 0.00 J/m², or 0% of their mean surface energy. The records give the forms so found, but a film with no such start may have missed as much."], "members": [{"member": "HfO2", "r²SCAN+rVV10": 0.43}, {"member": "ZrO2", "r²SCAN+rVV10": 0.42}, {"member": "Hf0.5Zr0.5O2", "r²SCAN+rVV10": 0.2}]}]}